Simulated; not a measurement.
{"formula": "AgRuO3", "space_group": "R-3", "property": "surface energy and band edges", "of": {"face": "(0 1 -1 2)", "termination": "O, with O at 1.54 Å beneath it as cut"}, "method": {"name": "r²SCAN on a slab, with HSE06 for the band edges that are marked so", "program": "dft", "known_error": "Magnets with a gap are untested, and on ten faces of other crystals ionisation energies were on average 0.8 eV too low in r²SCAN and 0.4 eV off in HSE06, and up to 1.7 and 1.1 too low."}, "notes": ["The slab was started in the crystal's magnetic order, and no other was tried at the face.", "The band edges are the crystal's own, and leave out the face's states in the gap.", "The moments are sizes, for each element's outermost atoms, however deep those lie. Each is within a sphere whose radius is about 0.4 of its atom's shortest bond, so a change in that bond at the face changes the value by that alone.", "The cut isn't flat, but goes round some atoms.", "The cut breaks 18.7 Ag–O (2.30 to 2.61 Å) and 6.2 Ru–O (1.97 Å) bonds per nm², for the two new faces together.", "The slab's atoms weren't shaken in DFT, so any distortion that orders the orbitals at the face may have been missed. In our tests with a U on six faces whose ions have a choice of orbitals, shaking lowered two surface energies, by 12 and 23%.", "The slab is bare and stoichiometric. A learned potential (PET-OMat) chose its cut and starting positions, from which r²SCAN relaxed it, with its middle held. A reconstruction may have been missed.", "The remaining notes are on the crystal's structure and ground state.", "r²SCAN can choose the wrong magnetic order, or give one to a crystal that really has none."], "caution": "Some of these results are doubtful; see the notes after them.", "structure": {"cell": {"a": 5.244, "c": 15.988}, "sites": [["Ag", "6c", 0, 0, 0.1382], ["Ru", "6c", 0, 0, 0.3377], ["O", "18f", 0.0065, 0.3843, 0.9334]], "relaxed_in": "r²SCAN", "starting_structure": "a calculated one from the Open Quantum Materials Database", "slab": {"atoms": 50, "thickness_A": 19.7, "surface_cell": {"a": 5.24, "b": 6.13, "gamma": 90.0}}}, "values": {"surface_energy_J_per_m2": 0.79, "ionisation_energy_eV": 6.26, "electron_affinity_eV": 5.69, "ionisation_energy_hse06_eV": 7.1, "electron_affinity_hse06_eV": 5.49, "gap_at_face_eV": 0.39, "filled_surface_states_above_valence_top_eV": 0.18, "tensile_surface_stress_averaged_over_directions_N_per_m": 1.0, "outer_atoms_move_out_from_slab_middle_A": {"O": -0.26}, "moment_within_spheres_of_topmost_atoms_μB": {"Ru": 0.33}, "their_moment_within_spheres_in_the_crystal_μB": {"Ru": 1.34}}, "ground_state": {"method": "r²SCAN", "program": "dft", "energy_above_hull_meV_per_atom": 0, "magnetic_order": "antiferromagnetic"}, "notes_on_the_results": {"notes": ["The surface stress isn't converged with thickness: a thinner slab gives 0.7 N/m.", "Another cut of this face gives 1.0 J/m².", "The remaining notes are on the crystal's structure and ground state.", "Without a U, the gap in r²SCAN of a compound with moments on an open d shell can be several times too narrow.", "The ground state leaves out spin–orbit coupling, which is strong on Ru, and can change or remove the moments, and with them the order and any gap."]}, "run_times": {"this_property": ["The learned potential PET-OMat, first guess at the structure, which DFT may not use (10 atoms): 7 s on 4 vCPUs (AMD EPYC).", "The learned potential PET-OMat, screening and relaxations of candidate slabs, 3 runs (at most 96 atoms): from 84 s (1 face) to 5.5 min (13 faces) on 16 vCPUs (Intel Xeon), summing to 9.0 min.", "r²SCAN relaxation in a fixed cell, 10 runs (spin-polarised, cell with vacuum): from 16 s (20 atoms, 25 k-points, 6 steps) to 2.9 min (60 atoms, 15 k-points, 9 steps) on 16 vCPUs (AMD EPYC), summing to 17 min.", "r²SCAN single point, 14 runs (spin-polarised, cell with vacuum): from 12 s (20 atoms, 36 k-points) to 2.7 min (60 atoms, 24 k-points) on 16 vCPUs (AMD EPYC), summing to 15 min.", "r²SCAN single point, 4 runs (spin-polarised): from 19 s (20 atoms, 16 k-points, cell with vacuum) to 69 s (10 atoms, 288 k-points) on 4 vCPUs (AMD EPYC), summing to 3.3 min.", "r²SCAN single point with band energies, 5 runs (spin-polarised, cell with vacuum): from 22 s (30 atoms, 36 k-points, bands at 14 k-points) to 3.9 min (60 atoms, 24 k-points, bands at 29 k-points) on 16 vCPUs (AMD EPYC), summing to 13 min.", "r²SCAN single point with band energies, 2 runs (10 atoms, bands at 1 k-point, spin-polarised): 12 s (4×4×4 k-mesh) and 17 s (196 k-points) on 4 vCPUs (AMD EPYC).", "HSE06 single point with band energies (10 atoms, 4×4×4 k-mesh, bands at 4 k-points, spin-polarised): 45 s on 16 vCPUs (AMD EPYC).", "HSE06 single point, 5 runs (spin-polarised, cell with vacuum): from 71 s (20 atoms, 16 k-points) to 4.7 min (40 atoms, 8 k-points) on 16 vCPUs (AMD EPYC), summing to 16 min.", "Together these used 19 vCPU-hours.", "These runs were for 5 cuts of its faces together."]}}